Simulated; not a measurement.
{"series": "exchange with a surface group, as the crystal changes (reaction: NH₃(g) + C₂H₅* → NH₂* + C₂H₆(g); face: (10-10); cover of the other sites: none; other atom's group: H)", "what_changes": "the crystal", "about": "These values are gathered from the members' own records, and the series may have further members that aren't given here. A pair of members is compared in the methods that have both. The methods disagree on it if two put it in opposite orders, each by more than any stated margin, and it's otherwise too close to tell if one is within that margin. Signs are counted likewise. A percentage is null where the mean size is within the margin. Agreement between methods doesn't show that they're right.", "quantities": [{"quantity": "the barrier from the lowest earlier minimum on the surface to the saddle, in eV", "methods_and_checks": ["Plane-wave PAW DFT on slabs in the DFT code, with no zero-point terms. A learned potential proposed the structures, r²SCAN+rVV10 converged them, and any other method is a single point on those. This sort of step hasn't been checked against measurements. Where 17 of our saddles' energies from the gas were set against experiments, mostly for small molecules on silicon and metals, r²SCAN+rVV10 was off by 0.38 eV on average (70% of their mean size), and too low in 16. On the same structures the error was 0.30 eV (55%) in rev-vdW-DF2, 0.28 eV (51%) in RPBE. RPBE has no dispersion term, so can put a state that dispersion binds, as it does a large adsorbed molecule, far too high. The methods' agreement is therefore also counted without it."], "members": [{"member": "GaN, at a surface Ga atom", "note": "Its own record lists a doubt.", "r²SCAN+rVV10": 1.63, "HSE06-D3(BJ)": 1.7, "rev-vdW-DF2": 1.57, "RPBE": 1.5, "ωB97M-V": 1.81}, {"member": "InN, at a surface In atom", "note": "Its own record lists a doubt. It counts from the gas bound at another site.", "r²SCAN+rVV10": 1.55, "HSE06-D3(BJ)": 1.63, "rev-vdW-DF2": 1.5, "RPBE": 1.49}], "agreement": {"margin": 0.03, "all methods but RPBE": {"on_each_member's_sign": {"agree": 2, "disagree": 0}, "on_each_pair's_order": {"agree": 1, "disagree": 0}}, "all methods": {"on_each_member's_sign": {"agree": 2, "disagree": 0}, "on_each_pair's_order": {"agree": 0, "disagree": 0, "too_close_to_tell": 1}}, "HSE06-D3(BJ) against r²SCAN+rVV10": {"on_each_member's_sign": {"agree": 2, "disagree": 0}, "on_each_pair's_order": {"agree": 1, "disagree": 0}, "mean_difference": 0.075, "mean_absolute_difference_as_percent_of_the_mean_size": 4.7, "mean_absolute_difference_in_changes_between_members_as_percent_of_their_mean_size": 12.5}, "rev-vdW-DF2 against r²SCAN+rVV10": {"on_each_member's_sign": {"agree": 2, "disagree": 0}, "on_each_pair's_order": {"agree": 1, "disagree": 0}, "mean_difference": -0.055, "mean_absolute_difference_as_percent_of_the_mean_size": 3.5, "mean_absolute_difference_in_changes_between_members_as_percent_of_their_mean_size": 12.5}, "RPBE against r²SCAN+rVV10": {"on_each_member's_sign": {"agree": 2, "disagree": 0}, "on_each_pair's_order": {"agree": 0, "disagree": 0, "too_close_to_tell": 1}, "mean_difference": -0.095, "mean_absolute_difference_as_percent_of_the_mean_size": 6.0, "mean_absolute_difference_in_changes_between_members_as_percent_of_their_mean_size": 87.5}}}, {"quantity": "the largest rise on the whole way from the reactants to the products, any desorption included, in eV", "methods_and_checks": ["Plane-wave PAW DFT on slabs in the DFT code, with no zero-point terms. A learned potential proposed the structures, r²SCAN+rVV10 converged them, and any other method is a single point on those. This sort of step hasn't been checked against measurements. Where 17 of our saddles' energies from the gas were set against experiments, mostly for small molecules on silicon and metals, r²SCAN+rVV10 was off by 0.38 eV on average (70% of their mean size), and too low in 16. On the same structures the error was 0.30 eV (55%) in rev-vdW-DF2, 0.28 eV (51%) in RPBE. RPBE has no dispersion term, so can put a state that dispersion binds, as it does a large adsorbed molecule, far too high. The methods' agreement is therefore also counted without it."], "members": [{"member": "GaN, at a surface Ga atom", "note": "Its own record lists a doubt.", "r²SCAN+rVV10": 1.63, "HSE06-D3(BJ)": 1.7, "rev-vdW-DF2": 1.57, "RPBE": 1.5, "ωB97M-V": 1.81}, {"member": "InN, at a surface In atom", "note": "Its own record lists a doubt. It counts from the gas bound at another site.", "r²SCAN+rVV10": 1.55, "HSE06-D3(BJ)": 1.63, "rev-vdW-DF2": 1.5, "RPBE": 1.49}], "agreement": {"margin": 0.03, "all methods but RPBE": {"on_each_member's_sign": {"agree": 2, "disagree": 0}, "on_each_pair's_order": {"agree": 1, "disagree": 0}}, "all methods": {"on_each_member's_sign": {"agree": 2, "disagree": 0}, "on_each_pair's_order": {"agree": 0, "disagree": 0, "too_close_to_tell": 1}}, "HSE06-D3(BJ) against r²SCAN+rVV10": {"on_each_member's_sign": {"agree": 2, "disagree": 0}, "on_each_pair's_order": {"agree": 1, "disagree": 0}, "mean_difference": 0.075, "mean_absolute_difference_as_percent_of_the_mean_size": 4.7, "mean_absolute_difference_in_changes_between_members_as_percent_of_their_mean_size": 12.5}, "rev-vdW-DF2 against r²SCAN+rVV10": {"on_each_member's_sign": {"agree": 2, "disagree": 0}, "on_each_pair's_order": {"agree": 1, "disagree": 0}, "mean_difference": -0.055, "mean_absolute_difference_as_percent_of_the_mean_size": 3.5, "mean_absolute_difference_in_changes_between_members_as_percent_of_their_mean_size": 12.5}, "RPBE against r²SCAN+rVV10": {"on_each_member's_sign": {"agree": 2, "disagree": 0}, "on_each_pair's_order": {"agree": 0, "disagree": 0, "too_close_to_tell": 1}, "mean_difference": -0.095, "mean_absolute_difference_as_percent_of_the_mean_size": 6.0, "mean_absolute_difference_in_changes_between_members_as_percent_of_their_mean_size": 87.5}}}, {"quantity": "the saddle's energy from the gas, in eV", "methods_and_checks": ["Plane-wave PAW DFT on slabs in the DFT code, with no zero-point terms. A learned potential proposed the structures, r²SCAN+rVV10 converged them, and any other method is a single point on those. This sort of step hasn't been checked against measurements. Where 17 of our saddles' energies from the gas were set against experiments, mostly for small molecules on silicon and metals, r²SCAN+rVV10 was off by 0.38 eV on average (70% of their mean size), and too low in 16. On the same structures the error was 0.30 eV (55%) in rev-vdW-DF2, 0.28 eV (51%) in RPBE. RPBE has no dispersion term, so can put a state that dispersion binds, as it does a large adsorbed molecule, far too high. The methods' agreement is therefore also counted without it."], "members": [{"member": "GaN, at a surface Ga atom", "note": "Its own record lists a doubt.", "r²SCAN+rVV10": -0.06, "HSE06-D3(BJ)": 0.03, "rev-vdW-DF2": 0.04, "RPBE": 0.51, "ωB97M-V": 0.15}, {"member": "InN, at a surface In atom", "note": "Its own record lists a doubt.", "r²SCAN+rVV10": 0.05, "HSE06-D3(BJ)": 0.14, "rev-vdW-DF2": 0.16, "RPBE": 0.59}], "agreement": {"margin": 0.03, "all methods but RPBE": {"on_each_member's_sign": {"agree": 1, "disagree": 1}, "on_each_pair's_order": {"agree": 1, "disagree": 0}}, "all methods": {"on_each_member's_sign": {"agree": 1, "disagree": 1}, "on_each_pair's_order": {"agree": 1, "disagree": 0}}, "HSE06-D3(BJ) against r²SCAN+rVV10": {"on_each_member's_sign": {"agree": 1, "disagree": 0, "too_close_to_tell": 1}, "on_each_pair's_order": {"agree": 1, "disagree": 0}, "mean_difference": 0.09, "mean_absolute_difference_as_percent_of_the_mean_size": 163.6, "mean_absolute_difference_in_changes_between_members_as_percent_of_their_mean_size": 0.0}, "rev-vdW-DF2 against r²SCAN+rVV10": {"on_each_member's_sign": {"agree": 1, "disagree": 1}, "on_each_pair's_order": {"agree": 1, "disagree": 0}, "mean_difference": 0.105, "mean_absolute_difference_as_percent_of_the_mean_size": 190.9, "mean_absolute_difference_in_changes_between_members_as_percent_of_their_mean_size": 9.1}, "RPBE against r²SCAN+rVV10": {"on_each_member's_sign": {"agree": 1, "disagree": 1}, "on_each_pair's_order": {"agree": 1, "disagree": 0}, "mean_difference": 0.555, "mean_absolute_difference_as_percent_of_the_mean_size": 1009.1, "mean_absolute_difference_in_changes_between_members_as_percent_of_their_mean_size": 27.3}}}, {"quantity": "the adsorption energy, in eV", "methods_and_checks": ["Plane-wave PAW DFT on slabs in the DFT code, with no zero-point terms. A learned potential proposed the structures, r²SCAN+rVV10 converged them, and any other method is a single point on those. This sort of step hasn't been checked against measurements. Where 17 of our saddles' energies from the gas were set against experiments, mostly for small molecules on silicon and metals, r²SCAN+rVV10 was off by 0.38 eV on average (70% of their mean size), and too low in 16. On the same structures the error was 0.30 eV (55%) in rev-vdW-DF2, 0.28 eV (51%) in RPBE. RPBE has no dispersion term, so can put a state that dispersion binds, as it does a large adsorbed molecule, far too high. The methods' agreement is therefore also counted without it."], "members": [{"member": "GaN, at a surface Ga atom", "note": "Its own record lists a doubt.", "r²SCAN+rVV10": -1.69, "HSE06-D3(BJ)": -1.67, "rev-vdW-DF2": -1.52, "RPBE": -1.0, "ωB97M-V": -1.66}, {"member": "InN, at a surface In atom", "note": "Its own record lists a doubt.", "r²SCAN+rVV10": -1.5, "HSE06-D3(BJ)": -1.49, "rev-vdW-DF2": -1.35, "RPBE": -0.9}], "agreement": {"margin": 0.03, "all methods but RPBE": {"on_each_member's_sign": {"agree": 2, "disagree": 0}, "on_each_pair's_order": {"agree": 1, "disagree": 0}}, "all methods": {"on_each_member's_sign": {"agree": 2, "disagree": 0}, "on_each_pair's_order": {"agree": 1, "disagree": 0}}, "HSE06-D3(BJ) against r²SCAN+rVV10": {"on_each_member's_sign": {"agree": 2, "disagree": 0}, "on_each_pair's_order": {"agree": 1, "disagree": 0}, "mean_difference": 0.015, "mean_absolute_difference_as_percent_of_the_mean_size": 0.9, "mean_absolute_difference_in_changes_between_members_as_percent_of_their_mean_size": 5.3}, "rev-vdW-DF2 against r²SCAN+rVV10": {"on_each_member's_sign": {"agree": 2, "disagree": 0}, "on_each_pair's_order": {"agree": 1, "disagree": 0}, "mean_difference": 0.16, "mean_absolute_difference_as_percent_of_the_mean_size": 10.0, "mean_absolute_difference_in_changes_between_members_as_percent_of_their_mean_size": 10.5}, "RPBE against r²SCAN+rVV10": {"on_each_member's_sign": {"agree": 2, "disagree": 0}, "on_each_pair's_order": {"agree": 1, "disagree": 0}, "mean_difference": 0.645, "mean_absolute_difference_as_percent_of_the_mean_size": 40.4, "mean_absolute_difference_in_changes_between_members_as_percent_of_their_mean_size": 47.4}}}, {"quantity": "the reaction energy, in eV", "methods_and_checks": ["Plane-wave PAW DFT on slabs in the DFT code, with no zero-point terms. A learned potential proposed the structures, r²SCAN+rVV10 converged them, and any other method is a single point on those. This sort of step hasn't been checked against measurements. Where 17 of our saddles' energies from the gas were set against experiments, mostly for small molecules on silicon and metals, r²SCAN+rVV10 was off by 0.38 eV on average (70% of their mean size), and too low in 16. On the same structures the error was 0.30 eV (55%) in rev-vdW-DF2, 0.28 eV (51%) in RPBE. RPBE has no dispersion term, so can put a state that dispersion binds, as it does a large adsorbed molecule, far too high. The methods' agreement is therefore also counted without it."], "members": [{"member": "GaN, at a surface Ga atom", "note": "Its own record lists a doubt.", "r²SCAN+rVV10": -0.45, "HSE06-D3(BJ)": -0.32, "rev-vdW-DF2": -0.46, "RPBE": -0.62, "ωB97M-V": -0.35}, {"member": "InN, at a surface In atom", "note": "Its own record lists a doubt.", "r²SCAN+rVV10": -0.62, "HSE06-D3(BJ)": -0.44, "rev-vdW-DF2": -0.6, "RPBE": -0.72}], "agreement": {"margin": 0.03, "all methods but RPBE": {"on_each_member's_sign": {"agree": 2, "disagree": 0}, "on_each_pair's_order": {"agree": 1, "disagree": 0}}, "all methods": {"on_each_member's_sign": {"agree": 2, "disagree": 0}, "on_each_pair's_order": {"agree": 1, "disagree": 0}}, "HSE06-D3(BJ) against r²SCAN+rVV10": {"on_each_member's_sign": {"agree": 2, "disagree": 0}, "on_each_pair's_order": {"agree": 1, "disagree": 0}, "mean_difference": 0.155, "mean_absolute_difference_as_percent_of_the_mean_size": 29.0, "mean_absolute_difference_in_changes_between_members_as_percent_of_their_mean_size": 29.4}, "rev-vdW-DF2 against r²SCAN+rVV10": {"on_each_member's_sign": {"agree": 2, "disagree": 0}, "on_each_pair's_order": {"agree": 1, "disagree": 0}, "mean_difference": 0.005, "mean_absolute_difference_as_percent_of_the_mean_size": 2.8, "mean_absolute_difference_in_changes_between_members_as_percent_of_their_mean_size": 17.6}, "RPBE against r²SCAN+rVV10": {"on_each_member's_sign": {"agree": 2, "disagree": 0}, "on_each_pair's_order": {"agree": 1, "disagree": 0}, "mean_difference": -0.135, "mean_absolute_difference_as_percent_of_the_mean_size": 25.2, "mean_absolute_difference_in_changes_between_members_as_percent_of_their_mean_size": 41.2}}}]}